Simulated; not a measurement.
{"formula": "ZrFe2Si2", "space_group": "I4/mmm", "property": "surface energy and work function", "of": {"face": "(0 0 1)", "termination": "half a plane of Zr, with Si at 1.15 Å beneath it as cut"}, "method": {"name": "r²SCAN on a slab", "program": "dft", "known_error": "In our r²SCAN tests on four faces of Fe and Ni, work functions were 0.25 to 1.0 eV too low, and Fe's mean surface energy matched measurement; other magnets' are untested."}, "notes": ["The slab was started in the crystal's magnetic order, and no other was tried at the face.", "The surface stress is rough: in our test on one face of a metal, it went from 0.8 to 1.9 N/m with the mesh and the thickness.", "The moments are sizes, for each element's outermost atoms, however deep those lie. Each is within a sphere whose radius is about 0.4 of its atom's shortest bond, so a change in that bond at the face changes the value by that alone.", "The cut leaves half of one plane on each side, and a face that ends in a whole plane can have very different values.", "The cut breaks 29.6 Zr–Fe (3.22 Å), 29.6 Zr–Si (2.84 Å), 7.4 Si–Si (2.30 Å) and 7.4 Zr–Zr (3.68 Å) bonds per nm², for the two new faces together.", "The slab is bare and stoichiometric. A learned potential (PET-OMat) chose its cut and starting positions, from which r²SCAN relaxed it. A reconstruction may have been missed, and no other thickness was tried.", "The remaining notes are on the crystal's structure and ground state.", "r²SCAN can give a metal moments that are too large, or that the real one lacks, and can choose the wrong order."], "caution": "The crystal's structure or ground state is in some doubt; see the notes after the results.", "structure": {"cell": {"a": 3.676, "c": 10.563}, "sites": [["Zr", "2a", 0, 0, 0], ["Fe", "4d", 0, 0.5, 0.25], ["Si", "4e", 0, 0, 0.3912]], "relaxed_in": "r²SCAN", "starting_structure": "a calculated one from the Materials Project", "slab": {"atoms": 40, "thickness_A": 21.1, "surface_cell": {"a": 3.68, "b": 7.35, "gamma": 90.0}}}, "values": {"surface_energy_J_per_m2": 2.25, "work_function_eV": 3.52, "tensile_surface_stress_averaged_over_directions_N_per_m": 1.7, "outer_atoms_move_out_from_slab_middle_A": {"Zr": -0.45}, "moment_within_spheres_of_topmost_atoms_μB": {"Fe": 2.44}, "their_moment_within_spheres_in_the_crystal_μB": {"Fe": 2.56}}, "ground_state": {"method": "r²SCAN", "program": "dft", "energy_above_hull_meV_per_atom": 0, "magnetic_order": "antiferromagnetic"}, "notes_on_the_results": {"notes": ["Another cut of this face gives 2.33 J/m², as the mean of its two sides.", "The remaining notes are on the crystal's structure and ground state.", "The crystal's relaxation moved far from the starting structure."]}, "run_times": {"this_property": ["The learned potential PET-OMat, first guess at the structure, which DFT may not use (10 atoms): 10 s on 4 vCPUs (AMD EPYC).", "The learned potential PET-OMat, screening and relaxations of candidate slabs, 3 runs (at most 96 atoms): from 38 s (1 face) to 3.9 min (12 faces) on 16 vCPUs (AMD EPYC), summing to 5.7 min.", "r²SCAN relaxation in a fixed cell, 4 runs (spin-polarised, cell with vacuum): from 57 s (20 atoms, 100 k-points, 8 steps) to 2.6 min (50 atoms, 30 k-points, 6 steps) on 16 vCPUs (AMD EPYC), summing to 8.0 min.", "r²SCAN single point, 8 runs (spin-polarised): from 16 s (10 atoms, 1,575 k-points) to 2.5 min (40 atoms, 120 k-points, cell with vacuum) on 16 vCPUs (AMD EPYC), summing to 8.2 min.", "Together these used 5.8 vCPU-hours.", "These runs were for 4 cuts of its faces together."]}}